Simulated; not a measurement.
{"formula": "Cs3KH4", "space_group": "Cmmm", "property": "electric field gradients and quadrupole couplings", "method": {"name": "r²SCAN+rVV10", "program": "dft", "known_error": "In our tests on 74 crystals, 83 quadrupole couplings of various elements lay typically 10% from the measured ones, and within 25% four times in five, though small ones can be far off."}, "notes": ["The gradients are for atoms at rest. Vzz is the tensor's principal value of largest size. A coupling is the size of eQVzz/h, for the isotope's tabulated quadrupole moment Q (Stone, IAEA, INDC(NDS)-0833, 2021). A site's number counts its element's sites in the structure's order.", "Our tests had no ²H.", "The remaining notes are on the crystal's structure and ground state.", "The gap in r²SCAN+rVV10 is typically 20 to 30% too narrow, by our tests."], "structure": {"cell": {"a": 8.731, "b": 12.285, "c": 4.314}, "sites": [["Cs", "2a", 0, 0, 0], ["Cs", "4f", 0.25, 0.25, 0.5], ["K", "2b", 0.5, 0, 0], ["H", "4h", 0.268, 0, 0.5], ["H", "4i", 0, 0.2603, 0]], "relaxed_in": "r²SCAN+rVV10", "starting_structure": "a calculated one from the Alexandria database"}, "values": {"sites": {"Cs1": {"Vzz_1e21_V_per_m2": -3.91, "asymmetry": 0.67, "isotope": "133Cs", "quadrupole_coupling_size_MHz": 0.324, "highest_NQR_line_MHz": 0.066}, "Cs2": {"Vzz_1e21_V_per_m2": -5.34, "asymmetry": 0.77, "isotope": "133Cs", "quadrupole_coupling_size_MHz": 0.443, "highest_NQR_line_MHz": 0.089}, "K": {"Vzz_1e21_V_per_m2": 0.54, "asymmetry": 0.79, "Vzz_axis": "along a", "isotope": "39K", "quadrupole_coupling_size_MHz": 0.791, "highest_NQR_line_MHz": 0.435}, "H1": {"Vzz_1e21_V_per_m2": 0.019, "asymmetry": 0.11, "isotope": "2H", "quadrupole_coupling_size_MHz": 0.0013, "highest_NQR_line_MHz": 0.001}, "H2": {"Vzz_1e21_V_per_m2": -0.019, "asymmetry": 0.2, "isotope": "2H", "quadrupole_coupling_size_MHz": 0.0013, "highest_NQR_line_MHz": 0.001}}}, "ground_state": {"method": "r²SCAN+rVV10", "program": "dft", "energy_above_hull_meV_per_atom": 22, "magnetic_order": "none"}, "run_times": {"this_property": ["r²SCAN+rVV10 single point with electric field gradients (8 atoms, 180 k-points): 17 s on 4 vCPUs (Intel Xeon)."]}}